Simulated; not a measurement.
{"formula": "Y8Sn3AsTe4", "space_group": "R-3m", "property": "optical response and colour of a metal", "method": {"name": "r²SCAN+rVV10", "program": "dft", "known_error": "In our tests on 21 metals, its reflectance near 633 nm missed the measured one by 4 percentage points in the median, but by 19 to 28 in copper, TiN and AuAl₂, and in an earlier test by 38 in VN."}, "notes": ["The spectrum is that of independent particles, without local fields or spin–orbit coupling. The free electrons' damping isn't calculated, but taken as 0.1 eV. The transitions between bands are smeared by 0.1 eV, and their lifetimes, which would smooth peaks and dips, are left out.", "A reflectance is a flat surface's at normal incidence, and the colour is that of its mirror reflection in daylight. They and ε are means over polarisations. The film is free-standing and has that mean ε, and the sunlight is AM1.5G. The sphere is far smaller than the wavelength, and a value for a range is a mean over photon energy.", "The lowest plasmon is taken as the first energy at which ε₁ rises through zero with an ε₂ under 2, or under 5 if that zero is sharp. The strongest peak of energy loss can lie far higher. Over 8 eV ε₁ often grazes zero, so the plasmon can be many eV wide, and another zero could have counted. Its energy hasn't been tested against measurement."], "structure": {"cell": {"a": 8.675, "c": 21.402}, "sites": [["Y", "6c", 0, 0, 0.2456], ["Y", "18h", 0.1637, 0.8363, 0.5764], ["Sn", "9d", 0.5, 0, 0.5], ["As", "3b", 0, 0, 0.5], ["Te", "3a", 0, 0, 0], ["Te", "9e", 0.5, 0, 0]], "relaxed_in": "r²SCAN+rVV10", "starting_structure": "a calculated one from the Alexandria database"}, "values": {"unscreened_plasma_energy_of_free_electrons_eV": 2.69, "least_unscreened_plasma_energy_over_polarisations_eV": 2.63, "polarisation_of_plasmon_and_onset": "none, as they are those of the mean ε", "lowest_plasmon_eV": 15.12, "interband_onset_eV": null, "reflectance_percent": {"450 nm": 34, "550 nm": 37, "633 nm": 38, "650 nm": 38}, "permittivity_at_633_nm": {"ε1": 6.1, "ε2": 11}, "interband_ε2": {"0.5 eV": 2.6, "0.75 eV": 5.8, "1 eV": 8.1, "1.25 eV": 12, "1.5 eV": 12, "2 eV": 11, "3 eV": 9.0, "5 eV": 9.1}, "colour_CIELAB": {"L*": 67, "a*": -1, "b*": 3, "C*": 3}, "sunlight_absorbed_by_an_opaque_piece_percent": 62, "daylight_through_a_10_nm_film_percent": 39, "width_of_hyperbolic_range_eV": 0.0, "absorption_of_a_small_sphere_in_water_um2_per_um3": {"400 to 700 nm": 14, "700 to 1350 nm": 5.6}, "mean_interband_ε2_from_800_to_2500_nm": 8.6}, "ground_state": {"method": "r²SCAN+rVV10", "program": "dft", "energy_above_hull_meV_per_atom": 11, "magnetic_order": "none"}, "notes_on_the_results": {"notes": ["The free electrons' plasma energy is 2.69 eV (2.7 across c and 2.6 along c). The mean ε₁ first rises through zero at 0.62 eV, but with an ε₂ of 7.2 that is too damped to count as a plasmon. The lowest zero that is sharp, or has little loss, is the plasmon at 15.12 eV.", "Up to 8 eV, the mean ε₂ of the transitions between bands has local peaks of 12 at 1.4 eV and 9.3 at 4.8 eV. It is already over 1 at 0.3 eV, the lowest energy that is looked at, so no onset is given. A clear window, in which it stays under 1 just above the plasmon, is looked for only where the plasmon lies under 5 eV.", "Between 0.5 and 5 eV, a small sphere of it in water absorbs with its most prominent peak at 0.59 eV, where its cross-section for each volume is 9.2 μm² per μm³ and ε is −3.4 + 4.9i for the polarisation that absorbs most. By 5 eV that cross-section has risen further, to 47. The sphere's plasmon needs ε₁ near −3.5 and a small ε₂.", "From 5.15 eV to 5.87 eV, ε₁ is negative for one polarisation and positive for another, and that is the widest of several such stretches. But to count as hyperbolic it has to be larger in size than ε₂ in both, and no such range is 0.05 eV wide. Within that stretch it comes nearest at 5.68 eV, where ε is −0.76 + 7.7i across c and 0.89 + 7.6i along c."]}, "run_times": {"this_property": ["r²SCAN+rVV10 single point with independent-particle optics (16 atoms, 5×5×5 k-mesh, 273 bands, k·p interpolation between the k-points): 43 s on 16 vCPUs (AMD EPYC)."]}}